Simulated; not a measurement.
{"formula": "Ca3Al2Si3O12", "space_group": "Ia-3d", "property": "the elastic constants, and the bulk, shear and Young's moduli", "method": {"name": "small strains, starting from the crystal as relaxed in optB88-vdW", "program": "VASP 6.6.1", "run_in": "optB88-vdW", "as_run": ["VASP strained the relaxed crystal, in optB88-vdW."], "in_general": "The cell is strained slightly along each independent direction, its atoms are relaxed, and the elastic constants are read from the stresses, in the ground state's own method and magnetic order. The moduli are Hill's means for a dense polycrystal at 0 K. They say how a perfect crystal gives at first, and nothing of when it yields or breaks. Our DFT code, VASP or ABINIT gives the forces and stresses, and our own scripts fit the constants to them. Outside our DFT code they also relax the atoms, and they correct VASP's stress for its cutoff."}, "notes": ["VASP strained the relaxed crystal, in optB88-vdW."], "values": {"bulk_modulus_in_GPa": 162, "shear_modulus_in_GPa": 102, "Young's_modulus_in_GPa": 254}, "structure": {"cell": {"a": 11.901}, "sites": [["Ca", "24c", 0.125, 0, 0.25], ["Al", "16a", 0, 0, 0], ["Si", "24d", 0.375, 0, 0.25], ["O", "96h", 0.0378, 0.0458, 0.6512]], "relaxed_in": "optB88-vdW", "starting_structure": "a measured one from the Crystallography Open Database"}, "notes_on_the_results": {"notes": ["Elastic constants in GPa (atoms relaxed under strains of about 1%): C₁₁ = 308, C₁₂ = 89.2, C₄₄ = 98.0.", "A polycrystal, by Hill's mean: bulk modulus 162 GPa, shear modulus 102 GPa, Young's modulus 254 GPa, Poisson's ratio 0.24."]}, "run_times": {"this_calculation": ["The learned potential PET-OMat, finite-difference Hessian to precondition DFT's relaxation, 2 runs (80 atoms): 26 to 28 s each on 4 vCPUs (AMD EPYC).", "VASP, optB88-vdW relaxation in a fixed cell for the elastic constants, 2 runs (80 atoms, 3×3×3 k-mesh, 3 steps): 23 to 25 min each on 32 vCPUs (Intel Xeon).", "Together these used 26 vCPU-hours."]}}